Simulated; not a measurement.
{"formula": "Sc2Zr4Ge3C3", "space_group": "C2/c", "property": "orbital make-up of the electronic states", "method": {"name": "r²SCAN, with Löwdin's projections of the states", "program": "our DFT code", "known_error": "In our tests on 61 crystals, our DFT code and VASP agreed within 0.05 eV on a centre and 1 point on a share nine times in ten, but another choice of orbitals often changes a share by 10 to 60% of itself, and typically moves a centre by 0.1 eV, or by 0.3 for an early metal's d and 0.7 for a metal's p."}, "notes": ["Our DFT code projects the states on free atoms' orbitals, made orthogonal by Löwdin's method, and our own script averages over energy, so counts and shares are approximate.", "A shell's centre is the mean energy of the middle 80% of its filled states, over all its element's atoms, and its marks are the means around their 10% and 90% points. Its count includes its share of the bonds, so a formally empty shell has one too.", "Energies are from the Fermi level, and states are counted down to −17 eV. A shell may have gaps between its marks, so its centre is a mean and needn't be a level. Weight in a distant band can pull a mark far out, and the centre too.", "Densities of states are of both spins, and are converged to about 5%, except beside narrow peaks and in dips. Those at the Fermi level are averaged over about 0.1 eV, so beside a steep edge they take in its tail.", "The rest of the states lies in shells that aren't named, such as most elements' outer s, or in no orbital, as between the atoms. Most metals' empty p shells aren't projected on, so their neighbours' counts and shares take in part of that weight.", "The d shell of Sc is wide enough to take in part of the neighbours' states, so its weight in the filled states and at the Fermi level can be too high."], "structure": {"cell": {"a": 10.037, "b": 5.81, "c": 14.106, "beta": 103.78}, "sites": [["Sc", "8f", 0.0509, 0.0864, 0.9081], ["Zr", "8f", 0.1157, 0.4164, 0.0913], ["Zr", "8f", 0.2235, 0.4185, 0.4087], ["Ge", "4e", 0, 0.5297, 0.25], ["Ge", "8f", 0.145, 0.0997, 0.2506], ["C", "4c", 0.25, 0.25, 0], ["C", "8f", 0.0849, 0.2556, 0.5005]], "relaxed_in": "r²SCAN", "starting_structure": "a calculated one from the Open Quantum Materials Database"}, "values": {"filled_shells": {"Sc 3d": {"electrons_per_atom": 1.8, "centre_eV": null, "lower_mark_eV": null, "upper_mark_eV": -0.5}, "Zr 4d": {"electrons_per_atom": 2.9, "centre_eV": null, "lower_mark_eV": null, "upper_mark_eV": -0.6}, "Ge 4s": {"electrons_per_atom": 1.5, "centre_eV": -8.43, "lower_mark_eV": -10.3, "upper_mark_eV": -5.2}, "Ge 4p": {"electrons_per_atom": 2.9, "centre_eV": -2.53, "lower_mark_eV": -5.7, "upper_mark_eV": -1.2}, "C 2p": {"electrons_per_atom": 3.3, "centre_eV": -2.95, "lower_mark_eV": -4.3, "upper_mark_eV": -1.9}}, "states_at_the_fermi_level_per_eV_per_atom": 0.25, "mean_states_per_eV_per_atom_in_ranges_from_the_fermi_level": {"−1.5 to 0 eV": 0.32, "−0.3 to 0 eV": 0.25, "0 to 0.3 eV": 0.3, "0 to 1.5 eV": 0.4}, "shares_at_the_fermi_level_percent": {"Zr 4d": 59, "Sc 3d": 21, "Ge 4p": 11, "C 2p": 4, "Ge 4s": 1, "the rest": 4}, "states_at_the_fermi_level_per_eV_per_atom_of_its_element": {"Sc 3d": 0.32, "Zr 4d": 0.45, "Ge 4s": 0.009, "Ge 4p": 0.11, "C 2p": 0.045}}, "ground_state": {"method": "r²SCAN", "program": "our DFT code", "energy_above_hull_meV_per_atom": 76, "magnetic_order": "none"}, "notes_on_the_results": {"notes": ["Part of Sc 3d lies far down, among the s bands, which pull its lower mark down to −7.4 eV, and can pull its centre too, which comes out at −2.35 eV, so neither is given as a value.", "Part of Zr 4d lies far down, among the s bands, which pull its lower mark down to −8.0 eV, and can pull its centre too, which comes out at −2.82 eV, so neither is given as a value.", "Within 1.5 eV of the Fermi level the density of states, per eV and atom and averaged over about 0.1 eV, is highest (0.68) at the lower end of that range. Within 1.5 eV of the Fermi level it is lowest (0.18) at −1.05 eV."]}, "run_times": {"this_property": ["Our DFT code, r²SCAN single point with density of states (24 atoms, 7×7×7 k-mesh, 14×14×14 k-mesh for the density of states): 8.8 min on 16 vCPUs (Intel Xeon)."]}}